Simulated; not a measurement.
{"pair": "F–Kr", "atomic_numbers": [9, 36], "series": ["Short-range repulsion between F and another atom", "Short-range repulsion between Kr and another atom"], "about": "The energy of two neutral atoms as they're pushed together, over that of the separate atoms in the same method. It sets how an ion scatters and slows in plasma etching, sputtering and implantation. Each value is that of the lowest electronic state found with the nuclei at rest. A real collision can be too fast to stay in that state, and can eject electrons, and in a solid the neighbours change the last few eV.", "method": "All-electron calculations in PySCF, spin-unrestricted, with scalar relativity (spin-free X2C), Gaussian nuclei, density fitting and no spin–orbit coupling. The basis is Dyall's uncontracted all-electron triple-zeta one, to which we added even-tempered diffuse functions, and d and f functions in its gaps. It has no counterpoise correction. Of the functionals, r²SCAN is the main one, and only ωB97M-V has a term for dispersion.", "search": "At each distance r²SCAN searched the spins and the numbers of filled σ, π, δ and φ orbitals, in the like double-zeta basis, with real orbitals and the symmetry C2v. It moved one electron at a time, tried the neighbouring distances' configurations and orbitals, and tried opposite spins on the two atoms. The other methods ranked up to twelve of its configurations within 2 eV of its lowest, in that basis. Its own lowest few and each of theirs were then run in the triple-zeta basis, where each method gives its lowest. They all start from r²SCAN's orbitals, so they can miss a state that it puts higher or lacks, as where Hartree–Fock would part the two spins further, or slide into another of the same symmetry. No solution's stability was tested, so one may be a saddle point, and too high. For each free atom, up to eight within 2 eV were run in every method. A d-block atom was also run from every high-spin filling of its s and d orbitals, and of their hybrids. Under about 100 eV, Hartree–Fock then made a like search of its own for the pair, and gives the lower of its two results. MP2 and CCSD(T) weren't run on that search's states.", "correlated_methods": "CCSD(T) is unrestricted MP2 in the triple-zeta basis, plus the difference between CCSD(T) and MP2 in the double-zeta one, without its highest empty orbitals. For the pair it's the lowest over the configurations that are lowest in r²SCAN, ωB97M-V or MP2. A run with an amplitude over 0.6 has broken down, and isn't counted, for the pair or for an atom. CCSD(T) also needs the same Hartree–Fock determinant in both bases. So under 100 eV it isn't given where a jump in the difference between their MP2 correlation energies suggests otherwise, as at about 0.2% of points. MP2 and CCSD(T) correlate the outer 35 of the 45 electrons, and are given only at distances where a gap still lies between those and the rest. In MP2 tests of four heavy pairs that freeze shallow shells, that raised the repulsion by up to 4% at 20 to 110 eV, and by up to 16% at a few eV.", "formulas": "ZBL, Kr–C and Molière aren't calculations of this pair. They're the general screened Coulomb formulas that simulators of sputtering and implantation use, with the last two on Firsov's screening length, as in SDTrimSP's manual (Mutzke et al., report IPP 2019-02).", "numerical_checks": "A sample of 89 pairs was searched again, about twice as widely. Atoms with open d shells are the hardest to search, and there is one such atom in 39 of those pairs, and two in 14. Of the sample's 1845 distances, the second search was over 0.05 eV lower at 5 (at worst by 0.08 eV, for Mg–La at 2.2 Å, or 4% of its energy of 2.11 eV), and the first at 4 (at worst by 0.12 eV, for Br–Zr at 2 Å, or 7.1% of its energy of -1.67 eV). At 24 test geometries of 12 pairs, a much finer grid, exact integrals on the same density, and dropping fewer nearly dependent functions each moved r²SCAN's repulsion by at most 0.004 eV, and at most 0.7%.", "lab_check": "This sort of pair hasn't been checked against measurements, which we have only for pairs of noble gases. Pairs of noble gases missed our check against 26 curves of 14 pairs, which were fitted to the scattering of fast beams between 1954 and 1974, and mostly come from one review (Leonas, Sov. Phys. Usp. 15, 266 (1973)). At the middles of those curves, from 0.4 to 78 eV, r²SCAN's closest approach is off by a mean 5.4% (the mark was 5%, the signed mean is +3.7% and the worst 13%), CCSD(T)'s by 5.4% and the ZBL formula's by 9.7%. In its changes between pairs, of a mean 0.61 Å, r²SCAN is off by 21% (the mark was a third), with the right sign in 219 of the 222 over 0.1 Å.", "free_atoms_in_r²SCAN": {"F": {"spin": 1, "highest_filled_level_eV": -10.77}, "Kr": {"spin": 0, "highest_filled_level_eV": -9.65}}, "energies_eV": [{"distance_Å": 0.15, "r²SCAN": 10737.7, "LDA": 10725.8, "PBE0": 10735.3, "ωB97M-V": 10738.7, "Hartree–Fock": 10741.0, "MP2": 10736.7, "CCSD(T)": 10737.1, "ZBL": 10858.4, "Kr–C": 10872.2, "Molière": 10430.1}, {"distance_Å": 0.2, "r²SCAN": 6249.0, "LDA": 6237.6, "PBE0": 6246.9, "ωB97M-V": 6250.1, "Hartree–Fock": 6253.0, "MP2": 6248.5, "CCSD(T)": 6248.9, "ZBL": 6248.7, "Kr–C": 6301.2, "Molière": 6089.6}, {"distance_Å": 0.25, "r²SCAN": 3998.9, "LDA": 3988.2, "PBE0": 3997.8, "ωB97M-V": 4000.3, "Hartree–Fock": 4007.3, "MP2": 4000.7, "CCSD(T)": 4001.3, "ZBL": 3904.9, "Kr–C": 3982.9, "Molière": 3910.3}, {"distance_Å": 0.3, "r²SCAN": 2635.1, "LDA": 2626.4, "PBE0": 2634.0, "ωB97M-V": 2636.0, "Hartree–Fock": 2641.3, "MP2": 2635.6, "CCSD(T)": 2636.2, "ZBL": 2579.1, "Kr–C": 2662.7, "Molière": 2678.4}, {"distance_Å": 0.35, "r²SCAN": 1793.6, "LDA": 1786.2, "PBE0": 1792.6, "ωB97M-V": 1794.2, "Hartree–Fock": 1798.5, "MP2": 1793.6, "CCSD(T)": 1794.0, "ZBL": 1774.6, "Kr–C": 1851.7, "Molière": 1920.7}, {"distance_Å": 0.4, "r²SCAN": 1260.3, "LDA": 1253.7, "PBE0": 1259.4, "ωB97M-V": 1260.8, "Hartree–Fock": 1264.1, "MP2": 1260.1, "CCSD(T)": 1260.4, "ZBL": 1260.7, "Kr–C": 1326.6, "Molière": 1423.9}, {"distance_Å": 0.45, "r²SCAN": 912.6, "LDA": 906.7, "PBE0": 911.8, "ωB97M-V": 913.2, "Hartree–Fock": 915.9, "MP2": 912.5, "CCSD(T)": 912.7, "ZBL": 919.0, "Kr–C": 973.0, "Molière": 1081.9}, {"distance_Å": 0.5, "r²SCAN": 679.0, "LDA": 673.6, "PBE0": 678.3, "ωB97M-V": 679.5, "Hartree–Fock": 682.1, "MP2": 678.9, "CCSD(T)": 679.2, "ZBL": 684.3, "Kr–C": 727.6, "Molière": 837.4}, {"distance_Å": 0.6, "r²SCAN": 397.0, "LDA": 392.5, "PBE0": 396.6, "ωB97M-V": 397.7, "Hartree–Fock": 400.3, "MP2": 397.0, "CCSD(T)": 397.5, "ZBL": 399.1, "Kr–C": 426.4, "Molière": 521.8}, {"distance_Å": 0.7, "r²SCAN": 235.6, "LDA": 232.0, "PBE0": 235.2, "ωB97M-V": 236.1, "Hartree–Fock": 238.2, "MP2": 235.4, "CCSD(T)": 235.9, "ZBL": 245.1, "Kr–C": 262.5, "Molière": 337.0}, {"distance_Å": 0.8, "r²SCAN": 138.3, "LDA": 135.5, "PBE0": 138.0, "ωB97M-V": 138.7, "Hartree–Fock": 140.0, "MP2": 138.1, "CCSD(T)": 138.4, "ZBL": 156.5, "Kr–C": 167.8, "Molière": 222.9}, {"distance_Å": 0.9, "r²SCAN": 81.62, "LDA": 79.3, "PBE0": 81.39, "ωB97M-V": 81.96, "Hartree–Fock": 83.02, "MP2": 81.47, "CCSD(T)": 81.71, "ZBL": 102.9, "Kr–C": 110.5, "Molière": 150.0}, {"distance_Å": 1.0, "r²SCAN": 48.99, "LDA": 46.96, "PBE0": 48.8, "ωB97M-V": 49.26, "Hartree–Fock": 50.35, "MP2": 48.88, "CCSD(T)": 49.1, "ZBL": 69.24, "Kr–C": 74.54, "Molière": 102.3}, {"distance_Å": 1.1, "r²SCAN": 30.09, "LDA": 28.26, "PBE0": 29.92, "ωB97M-V": 30.3, "Hartree–Fock": 31.53, "MP2": 30.0, "CCSD(T)": 30.23, "ZBL": 47.54, "Kr–C": 51.2, "Molière": 70.48}, {"distance_Å": 1.2, "r²SCAN": 18.97, "LDA": 17.28, "PBE0": 18.81, "ωB97M-V": 19.12, "Hartree–Fock": 20.51, "MP2": 18.91, "CCSD(T)": 19.14, "ZBL": 33.21, "Kr–C": 35.68, "Molière": 48.97}, {"distance_Å": 1.3, "r²SCAN": 12.21, "LDA": 10.65, "PBE0": 12.09, "ωB97M-V": 12.33, "Hartree–Fock": 13.85, "MP2": 12.19, "CCSD(T)": 12.42, "ZBL": 23.55, "Kr–C": 25.16, "Molière": 34.26}, {"distance_Å": 1.4, "r²SCAN": 7.91, "LDA": 6.466, "PBE0": 7.838, "ωB97M-V": 8.031, "Hartree–Fock": 9.657, "MP2": 7.93, "CCSD(T)": 8.164, "ZBL": 16.93, "Kr–C": 17.91, "Molière": 24.12}, {"distance_Å": 1.5, "r²SCAN": 5.061, "LDA": 3.719, "PBE0": 5.041, "ωB97M-V": 5.205, "Hartree–Fock": 6.888, "MP2": 5.115, "CCSD(T)": 5.347, "ZBL": 12.33, "Kr–C": 12.84, "Molière": 17.06}, {"distance_Å": 1.6, "r²SCAN": 3.141, "LDA": 1.892, "PBE0": 3.165, "ωB97M-V": 3.307, "Hartree–Fock": 4.998, "MP2": 3.241, "CCSD(T)": 3.453, "ZBL": 9.087, "Kr–C": 9.271, "Molière": 12.12}, {"distance_Å": 1.8, "r²SCAN": 1.003, "LDA": -0.065, "PBE0": 1.091, "ωB97M-V": 1.197, "Hartree–Fock": 2.739, "MP2": 1.311, "CCSD(T)": 1.377, "ZBL": 5.095, "Kr–C": 4.902, "Molière": 6.192}, {"distance_Å": 2.0, "r²SCAN": 0.128, "LDA": -0.763, "PBE0": 0.248, "ωB97M-V": 0.333, "Hartree–Fock": 1.492, "MP2": 0.637, "CCSD(T)": 0.538, "ZBL": 2.965, "Kr–C": 2.632, "Molière": 3.202}, {"distance_Å": 2.2, "r²SCAN": -0.17, "LDA": -0.888, "PBE0": -0.039, "ωB97M-V": 0.029, "Hartree–Fock": 0.776, "MP2": 0.31, "CCSD(T)": 0.213, "ZBL": 1.782, "Kr–C": 1.43, "Molière": 1.673}, {"distance_Å": 2.4, "r²SCAN": -0.227, "LDA": -0.789, "PBE0": -0.103, "ωB97M-V": -0.055, "Hartree–Fock": 0.39, "MP2": 0.132, "CCSD(T)": 0.081, "ZBL": 1.099, "Kr–C": 0.784, "Molière": 0.881}], "closest_approach": {"about": "The turning point of a head-on collision with that energy in the centre-of-mass frame, by interpolating each method's energies.", "values": [{"energy_eV": 1, "distance_Å": {"r²SCAN": 1.8, "LDA": 1.669, "PBE0": 1.815, "ωB97M-V": 1.832, "Hartree–Fock": 2.124, "MP2": 1.872, "CCSD(T)": 1.868, "ZBL": 2.44, "Kr–C": 2.319, "Molière": 2.36}, "formulas'_errors_in_%_of_r²SCAN's_distance": {"ZBL": 35.5, "Kr–C": 28.8, "Molière": 31.1}, "of_the_methods_but_Hartree–Fock": {"spread_in_%_of_r²SCAN's_distance": 11.3, "against_ZBL": "all stop the atoms closer together"}}, {"energy_eV": 3, "distance_Å": {"r²SCAN": 1.609, "LDA": 1.535, "PBE0": 1.611, "ωB97M-V": 1.62, "Hartree–Fock": 1.77, "MP2": 1.617, "CCSD(T)": 1.631, "ZBL": 1.996, "Kr–C": 1.958, "Molière": 2.02}, "formulas'_errors_in_%_of_r²SCAN's_distance": {"ZBL": 24.0, "Kr–C": 21.7, "Molière": 25.5}, "of_the_methods_but_Hartree–Fock": {"spread_in_%_of_r²SCAN's_distance": 6.0, "against_ZBL": "all stop the atoms closer together"}}, {"energy_eV": 10, "distance_Å": {"r²SCAN": 1.346, "LDA": 1.313, "PBE0": 1.344, "ωB97M-V": 1.349, "Hartree–Fock": 1.39, "MP2": 1.346, "CCSD(T)": 1.352, "ZBL": 1.568, "Kr–C": 1.577, "Molière": 1.657}, "formulas'_errors_in_%_of_r²SCAN's_distance": {"ZBL": 16.5, "Kr–C": 17.1, "Molière": 23.1}, "of_the_methods_but_Hartree–Fock": {"spread_in_%_of_r²SCAN's_distance": 2.9, "against_ZBL": "all stop the atoms closer together"}}, {"energy_eV": 30, "distance_Å": {"r²SCAN": 1.101, "LDA": 1.088, "PBE0": 1.099, "ωB97M-V": 1.102, "Hartree–Fock": 1.111, "MP2": 1.1, "CCSD(T)": 1.102, "ZBL": 1.229, "Kr–C": 1.249, "Molière": 1.338}, "formulas'_errors_in_%_of_r²SCAN's_distance": {"ZBL": 11.7, "Kr–C": 13.5, "Molière": 21.5}, "of_the_methods_but_Hartree–Fock": {"spread_in_%_of_r²SCAN's_distance": 1.3, "against_ZBL": "all stop the atoms closer together"}}, {"energy_eV": 100, "distance_Å": {"r²SCAN": 0.861, "LDA": 0.857, "PBE0": 0.861, "ωB97M-V": 0.862, "Hartree–Fock": 0.864, "MP2": 0.861, "CCSD(T)": 0.861, "ZBL": 0.907, "Kr–C": 0.925, "Molière": 1.006}, "formulas'_errors_in_%_of_r²SCAN's_distance": {"ZBL": 5.3, "Kr–C": 7.4, "Molière": 16.8}, "of_the_methods_but_Hartree–Fock": {"spread_in_%_of_r²SCAN's_distance": 0.6, "against_ZBL": "all stop the atoms closer together"}}, {"energy_eV": 300, "distance_Å": {"r²SCAN": 0.654, "LDA": 0.651, "PBE0": 0.653, "ωB97M-V": 0.654, "Hartree–Fock": 0.656, "MP2": 0.654, "CCSD(T)": 0.654, "ZBL": 0.657, "Kr–C": 0.672, "Molière": 0.728}, "formulas'_errors_in_%_of_r²SCAN's_distance": {"ZBL": 0.6, "Kr–C": 2.7, "Molière": 11.3}, "of_the_methods_but_Hartree–Fock": {"spread_in_%_of_r²SCAN's_distance": 0.4, "against_ZBL": "all stop the atoms closer together"}}, {"energy_eV": 1000, "distance_Å": {"r²SCAN": 0.4354, "LDA": 0.4344, "PBE0": 0.4352, "ωB97M-V": 0.4355, "Hartree–Fock": 0.4359, "MP2": 0.4354, "CCSD(T)": 0.4354, "ZBL": 0.4363, "Kr–C": 0.4455, "Molière": 0.465}, "formulas'_errors_in_%_of_r²SCAN's_distance": {"ZBL": 0.2, "Kr–C": 2.3, "Molière": 6.8}, "of_the_methods_but_Hartree–Fock": {"spread_in_%_of_r²SCAN's_distance": 0.2, "against_ZBL": "all stop the atoms closer together"}}, {"energy_eV": 3000, "distance_Å": {"r²SCAN": 0.284, "LDA": 0.2836, "PBE0": 0.284, "ωB97M-V": 0.2841, "Hartree–Fock": 0.2843, "MP2": 0.2841, "CCSD(T)": 0.2841, "ZBL": 0.2811, "Kr–C": 0.2846, "Molière": 0.2843}, "formulas'_errors_in_%_of_r²SCAN's_distance": {"ZBL": -1.0, "Kr–C": 0.2, "Molière": 0.1}, "of_the_methods_but_Hartree–Fock": {"spread_in_%_of_r²SCAN's_distance": 0.2, "against_ZBL": "all stop the atoms farther apart"}}]}, "momentum_transfer_cross_section": {"about": "The classical scattering integral of 1 − cos θ over the impact area, at that energy in the centre-of-mass frame, by our own quadrature. A calculated curve counts only where it's positive, so the pair's attraction is left out. The nuclear stopping is the energy that the moving atom loses to one at rest, integrated over the impact area, and so is that area times half its loss in a head-on collision. It's for the elements' mean masses, and leaves out electronic stopping.", "values": [{"energy_eV": 100, "area_Å²": {"r²SCAN": 2.71, "LDA": 2.68, "PBE0": 2.71, "ωB97M-V": 2.71, "Hartree–Fock": 2.72, "MP2": 2.7, "CCSD(T)": 2.71, "ZBL": 3.14, "Kr–C": 3.26, "Molière": 3.83}, "formulas'_errors_in_%_of_r²SCAN's_area": {"ZBL": 15.6, "Kr–C": 20.4, "Molière": 41.2}, "nuclear_stopping": {"F on Kr": {"energy_in_the_laboratory_eV": 123, "eV_Å²": {"r²SCAN": 100.0, "ZBL": 116.0}}, "Kr on F": {"energy_in_the_laboratory_eV": 541, "eV_Å²": {"r²SCAN": 442.0, "ZBL": 511.0}}}}, {"energy_eV": 300, "area_Å²": {"r²SCAN": 1.64, "LDA": 1.63, "PBE0": 1.64, "ωB97M-V": 1.64, "Hartree–Fock": 1.65, "MP2": 1.64, "CCSD(T)": 1.64, "ZBL": 1.71, "Kr–C": 1.79, "Molière": 2.12}, "formulas'_errors_in_%_of_r²SCAN's_area": {"ZBL": 4.3, "Kr–C": 8.8, "Molière": 29.0}, "nuclear_stopping": {"F on Kr": {"energy_in_the_laboratory_eV": 368, "eV_Å²": {"r²SCAN": 182.0, "ZBL": 190.0}}, "Kr on F": {"energy_in_the_laboratory_eV": 1623, "eV_Å²": {"r²SCAN": 803.0, "ZBL": 837.0}}}}, {"energy_eV": 1000, "area_Å²": {"r²SCAN": 0.794, "LDA": 0.79, "PBE0": 0.794, "ωB97M-V": 0.795, "Hartree–Fock": 0.796, "MP2": 0.794, "CCSD(T)": 0.794, "ZBL": 0.794, "Kr–C": 0.829, "Molière": 0.941}, "formulas'_errors_in_%_of_r²SCAN's_area": {"ZBL": 0.0, "Kr–C": 4.4, "Molière": 18.5}, "nuclear_stopping": {"F on Kr": {"energy_in_the_laboratory_eV": 1227, "eV_Å²": {"r²SCAN": 294.0, "ZBL": 293.0}}, "Kr on F": {"energy_in_the_laboratory_eV": 5411, "eV_Å²": {"r²SCAN": 1290.0, "ZBL": 1290.0}}}}, {"energy_eV": 3000, "area_Å²": {"r²SCAN": 0.355, "LDA": 0.354, "PBE0": 0.355, "ωB97M-V": 0.356, "Hartree–Fock": 0.356, "MP2": 0.355, "CCSD(T)": 0.356, "ZBL": 0.351, "Kr–C": 0.364, "Molière": 0.38}, "formulas'_errors_in_%_of_r²SCAN's_area": {"ZBL": -1.2, "Kr–C": 2.3, "Molière": 6.9}, "nuclear_stopping": {"F on Kr": {"energy_in_the_laboratory_eV": 3680, "eV_Å²": {"r²SCAN": 394.0, "ZBL": 389.0}}, "Kr on F": {"energy_in_the_laboratory_eV": 16232, "eV_Å²": {"r²SCAN": 1740.0, "ZBL": 1720.0}}}}]}, "electronic_states": {"about": "In r²SCAN. The screening is the energy as a share of the bare nuclei's repulsion. The spin is the excess of electrons with one spin over those with the other, or 2S. Where S² is well over S(S + 1), the determinant mixes several spin states, and its spin needn't be the true ground state's. Other methods' spins are given where their lowest configuration's differs. A dipole is positive if the second atom's end is. The next configuration's energy is over the lowest's, and is given only where one that was run lies within 1 eV. It has to differ in its numbers of σ, π, δ or φ electrons, or of doubly filled orbitals.", "values": [{"distance_Å": 0.15, "screening": 0.345, "electrons": "19 σ, 20 π, 6 δ", "spin": 3, "S²": 3.75, "highest_filled_level_eV": -4.49, "dipole_D": 0.32, "starts_tried": 15}, {"distance_Å": 0.2, "screening": 0.268, "electrons": "19 σ, 20 π, 6 δ", "spin": 3, "S²": 3.75, "highest_filled_level_eV": -4.44, "dipole_D": 0.06, "starts_tried": 16}, {"distance_Å": 0.25, "screening": 0.214, "electrons": "21 σ, 20 π, 4 δ", "spin": 1, "S²": 0.75, "highest_filled_level_eV": -3.76, "dipole_D": -0.81, "next_configuration_eV": 0.74, "starts_tried": 15}, {"distance_Å": 0.3, "screening": 0.169, "electrons": "21 σ, 20 π, 4 δ", "spin": 1, "S²": 0.75, "highest_filled_level_eV": -3.76, "dipole_D": -0.47, "starts_tried": 9}, {"distance_Å": 0.35, "screening": 0.135, "electrons": "21 σ, 20 π, 4 δ", "spin": 1, "S²": 0.76, "highest_filled_level_eV": -3.91, "dipole_D": 0.06, "starts_tried": 8}, {"distance_Å": 0.4, "screening": 0.108, "electrons": "21 σ, 20 π, 4 δ", "spin": 1, "S²": 0.76, "highest_filled_level_eV": -4.25, "dipole_D": 0.4, "starts_tried": 7}, {"distance_Å": 0.45, "screening": 0.088, "electrons": "21 σ, 20 π, 4 δ", "spin": 1, "S²": 0.75, "highest_filled_level_eV": -4.63, "dipole_D": -0.02, "starts_tried": 5}, {"distance_Å": 0.5, "screening": 0.0728, "electrons": "21 σ, 20 π, 4 δ", "spin": 1, "S²": 0.75, "highest_filled_level_eV": -4.43, "dipole_D": -0.38, "starts_tried": 5}, {"distance_Å": 0.6, "screening": 0.0511, "electrons": "21 σ, 20 π, 4 δ", "spin": 1, "S²": 0.75, "highest_filled_level_eV": -3.62, "dipole_D": 0.38, "starts_tried": 8}, {"distance_Å": 0.7, "screening": 0.0353, "electrons": "21 σ, 20 π, 4 δ", "spin": 1, "S²": 0.75, "highest_filled_level_eV": -3.17, "dipole_D": 0.56, "starts_tried": 8}, {"distance_Å": 0.8, "screening": 0.0237, "electrons": "21 σ, 20 π, 4 δ", "spin": 1, "S²": 0.75, "highest_filled_level_eV": -2.93, "dipole_D": 0.4, "starts_tried": 6}, {"distance_Å": 0.9, "screening": 0.0157, "electrons": "21 σ, 20 π, 4 δ", "spin": 1, "S²": 0.75, "highest_filled_level_eV": -2.79, "dipole_D": 0.19, "starts_tried": 6}, {"distance_Å": 1.0, "screening": 0.0105, "electrons": "21 σ, 20 π, 4 δ", "spin": 1, "S²": 0.75, "highest_filled_level_eV": -2.69, "dipole_D": 0.02, "starts_tried": 6}, {"distance_Å": 1.1, "screening": 0.0071, "electrons": "21 σ, 20 π, 4 δ", "spin": 1, "S²": 0.75, "highest_filled_level_eV": -2.65, "dipole_D": -0.18, "starts_tried": 6}, {"distance_Å": 1.2, "screening": 0.00488, "electrons": "21 σ, 20 π, 4 δ", "spin": 1, "S²": 0.75, "highest_filled_level_eV": -2.69, "dipole_D": -0.44, "starts_tried": 6}, {"distance_Å": 1.3, "screening": 0.0034, "electrons": "21 σ, 20 π, 4 δ", "spin": 1, "S²": 0.75, "highest_filled_level_eV": -2.89, "dipole_D": -0.62, "starts_tried": 5}, {"distance_Å": 1.4, "screening": 0.00237, "electrons": "21 σ, 20 π, 4 δ", "spin": 1, "S²": 0.75, "highest_filled_level_eV": -3.41, "dipole_D": -0.31, "starts_tried": 5}, {"distance_Å": 1.5, "screening": 0.00163, "electrons": "21 σ, 20 π, 4 δ", "spin": 1, "S²": 0.75, "highest_filled_level_eV": -4.18, "dipole_D": 0.31, "starts_tried": 5}, {"distance_Å": 1.6, "screening": 0.00108, "electrons": "21 σ, 20 π, 4 δ", "spin": 1, "S²": 0.75, "highest_filled_level_eV": -5.07, "dipole_D": 0.93, "starts_tried": 5}, {"distance_Å": 1.8, "screening": 0.000387, "electrons": "21 σ, 20 π, 4 δ", "spin": 1, "S²": 0.75, "highest_filled_level_eV": -6.81, "dipole_D": 1.74, "starts_tried": 5}, {"distance_Å": 2.0, "screening": 5.48e-05, "electrons": "21 σ, 20 π, 4 δ", "spin": 1, "S²": 0.75, "highest_filled_level_eV": -8.24, "dipole_D": 1.98, "starts_tried": 6}, {"distance_Å": 2.2, "screening": -8.02e-05, "electrons": "21 σ, 20 π, 4 δ", "spin": 1, "S²": 0.75, "highest_filled_level_eV": -9.19, "dipole_D": 1.86, "starts_tried": 6}, {"distance_Å": 2.4, "screening": -0.000117, "electrons": "21 σ, 20 π, 4 δ", "spin": 1, "S²": 0.75, "highest_filled_level_eV": -9.5, "dipole_D": 1.61, "next_configuration_eV": 0.78, "starts_tried": 6}]}, "convergence_with_the_basis": [{"distance_Å": 0.3, "r²SCAN_eV": {"double_zeta": 2654.1, "triple_zeta": 2635.1, "quadruple_zeta": 2633.9}, "triple_over_quadruple_in_%": 0.0}, {"distance_Å": 0.7, "r²SCAN_eV": {"double_zeta": 237.6, "triple_zeta": 235.6, "quadruple_zeta": 235.2}, "triple_over_quadruple_in_%": 0.2}, {"distance_Å": 1.1, "r²SCAN_eV": {"double_zeta": 30.45, "triple_zeta": 30.09, "quadruple_zeta": 30.03}, "triple_over_quadruple_in_%": 0.2}, {"distance_Å": 1.6, "r²SCAN_eV": {"double_zeta": 3.152, "triple_zeta": 3.141, "quadruple_zeta": 3.119}, "triple_over_quadruple_in_%": 0.7}], "against_VASP": {"about": "How close VASP's PAW files can come. These are other runs than those above: r²SCAN without spin and with Fermi smearing of 0.3 eV, for the pair and its atoms, so that both codes treat spin and occupations alike. The values are free energies. VASP had its PBE-made files, a cubic box of 11 Å and the stated cutoff. Its error is against PySCF with all electrons, and includes those of its frozen cores, its overlapping spheres, its cutoff and its box, and that of PySCF's basis. The box's reached 3.5% in tests with Cs, at 3 eV. VASP's error is given as a percentage only where the all-electron repulsion is over 3 eV. A null is a run that didn't converge or finish, as VASP's may not where its spheres overlap far.", "values": [{"distance_Å": 0.7, "all_electrons_eV": 235.0, "VASP_eV": {"F and Kr at 400 eV": 228.5, "F_h_GW and Kr_GW at 900 eV": 210.7}, "error_in_%": {"F and Kr at 400 eV": -2.7, "F_h_GW and Kr_GW at 900 eV": -10.3}}, {"distance_Å": 0.8, "all_electrons_eV": 137.7, "VASP_eV": {"F and Kr at 400 eV": 141.1, "F_h_GW and Kr_GW at 900 eV": 122.8}, "error_in_%": {"F and Kr at 400 eV": 2.5, "F_h_GW and Kr_GW at 900 eV": -10.8}}, {"distance_Å": 0.9, "all_electrons_eV": 80.98, "VASP_eV": {"F and Kr at 400 eV": 87.06, "F_h_GW and Kr_GW at 900 eV": 72.41}, "error_in_%": {"F and Kr at 400 eV": 7.5, "F_h_GW and Kr_GW at 900 eV": -10.6}}, {"distance_Å": 1.0, "all_electrons_eV": 48.36, "VASP_eV": {"F and Kr at 400 eV": 53.71, "F_h_GW and Kr_GW at 900 eV": 44.17}, "error_in_%": {"F and Kr at 400 eV": 11.1, "F_h_GW and Kr_GW at 900 eV": -8.7}}, {"distance_Å": 1.1, "all_electrons_eV": 29.48, "VASP_eV": {"F and Kr at 400 eV": 33.26, "F_h_GW and Kr_GW at 900 eV": 27.89}, "error_in_%": {"F and Kr at 400 eV": 12.8, "F_h_GW and Kr_GW at 900 eV": -5.4}}, {"distance_Å": 1.2, "all_electrons_eV": 18.37, "VASP_eV": {"F and Kr at 400 eV": 20.77, "F_h_GW and Kr_GW at 900 eV": 18.02}, "error_in_%": {"F and Kr at 400 eV": 13.1, "F_h_GW and Kr_GW at 900 eV": -1.9}}, {"distance_Å": 1.3, "all_electrons_eV": 11.64, "VASP_eV": {"F and Kr at 400 eV": 13.08, "F_h_GW and Kr_GW at 900 eV": 11.73}, "error_in_%": {"F and Kr at 400 eV": 12.4, "F_h_GW and Kr_GW at 900 eV": 0.7}}, {"distance_Å": 1.4, "all_electrons_eV": 7.367, "VASP_eV": {"F and Kr at 400 eV": 8.198, "F_h_GW and Kr_GW at 900 eV": 7.532}, "error_in_%": {"F and Kr at 400 eV": 11.3, "F_h_GW and Kr_GW at 900 eV": 2.2}}, {"distance_Å": 1.5, "all_electrons_eV": 4.549, "VASP_eV": {"F and Kr at 400 eV": 5.02, "F_h_GW and Kr_GW at 900 eV": 4.672}, "error_in_%": {"F and Kr at 400 eV": 10.3, "F_h_GW and Kr_GW at 900 eV": 2.7}}, {"distance_Å": 1.6, "all_electrons_eV": 2.662, "VASP_eV": {"F and Kr at 400 eV": 2.929, "F_h_GW and Kr_GW at 900 eV": 2.737}}, {"distance_Å": 1.8, "all_electrons_eV": 0.602, "VASP_eV": {"F and Kr at 400 eV": 0.694, "F_h_GW and Kr_GW at 900 eV": 0.629}}, {"distance_Å": 2.0, "all_electrons_eV": -0.179, "VASP_eV": {"F and Kr at 400 eV": -0.147, "F_h_GW and Kr_GW at 900 eV": -0.169}}]}, "run_times": ["a free atom's levels in PySCF, in r²SCAN and then Hartree–Fock, to choose its frozen core, 2 runs (1 atoms): 3 s each on 16 vCPUs (AMD EPYC, Intel Xeon).", "all-electron runs of a free atom in PySCF: a search of its configurations in r²SCAN, and then LDA, PBE0, ωB97M-V, Hartree–Fock, MP2 and CCSD(T), 2 runs (1 atoms): 5 to 20 s each on 16 vCPUs (AMD EPYC, Intel Xeon).", "all-electron runs of the pair at each distance in PySCF: a search of its configurations in r²SCAN, and then LDA, PBE0, ωB97M-V, Hartree–Fock, MP2 and CCSD(T) (2 atoms): 1,529 s on 32 vCPUs (Intel Xeon).", "a search of the pair's configurations, in all-electron Hartree–Fock in PySCF (2 atoms): 103 s on 16 vCPUs (Intel Xeon).", "all-electron r²SCAN single points without spin in PySCF, of the pair and its atoms (2 atoms): 60 s on 16 vCPUs (Intel Xeon)."]}